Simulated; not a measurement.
{"formula": "Ba2SrCu2", "space_group": "P4/mbm", "property": "orbital make-up of the electronic states", "method": {"name": "r²SCAN, with Löwdin's projections of the states", "program": "our DFT code", "known_error": "In our tests on 61 crystals, our DFT code and VASP agreed within 0.05 eV on a centre and 1 point on a share nine times in ten, but another choice of orbitals often changes a share by 10 to 60% of itself, and typically moves a centre by 0.1 eV, or by 0.3 for an early metal's d and 0.7 for a metal's p."}, "notes": ["Our DFT code projects the states on free atoms' orbitals, made orthogonal by Löwdin's method, and our own script averages over energy, so counts and shares are approximate.", "A shell's centre is the mean energy of the middle 80% of its filled states, over all its element's atoms, and its marks are the means around their 10% and 90% points. Its count includes its share of the bonds, so a formally empty shell has one too.", "Energies are from the Fermi level, and states are counted down to −12 eV, or −17 for Ba 5p. A shell may have gaps between its marks, so its centre is a mean and needn't be a level. Weight in a distant band can pull a mark far out, and the centre too.", "Densities of states are of both spins, and are converged to about 5%, except beside narrow peaks and in dips. Those at the Fermi level are averaged over about 0.1 eV, so beside a steep edge they take in its tail.", "The rest of the states lies in shells that aren't named, such as most elements' outer s, or in no orbital, as between the atoms. Most metals' empty p shells aren't projected on, so their neighbours' counts and shares take in part of that weight.", "The empty d shells of Ba and Sr are projected on for the shares, and not for the counts.", "The d shells of Ba and Sr are wide enough to take in part of the neighbours' states, so their weight at the Fermi level can be too high.", "These states are calculated without spin–orbit coupling, which would split Ba 5p."], "structure": {"cell": {"a": 8.604, "c": 4.792}, "sites": [["Ba", "4g", 0.1683, 0.6683, 0], ["Sr", "2b", 0, 0, 0.5], ["Cu", "4h", 0.3978, 0.8978, 0.5]], "relaxed_in": "r²SCAN", "starting_structure": "a calculated one from the Alexandria database"}, "values": {"filled_shells": {"Ba 5p": {"electrons_per_atom": 6.0, "centre_eV": -14.29, "lower_mark_eV": -14.5, "upper_mark_eV": -14.1}, "Cu 3d": {"electrons_per_atom": 9.9, "centre_eV": -2.77, "lower_mark_eV": -3.1, "upper_mark_eV": -2.4}}, "states_at_the_fermi_level_per_eV_per_atom": 0.51, "mean_states_per_eV_per_atom_in_ranges_from_the_fermi_level": {"−1.5 to 0 eV": 0.51, "−0.3 to 0 eV": 0.74, "0 to 0.3 eV": 0.56, "0 to 1.5 eV": 1.23}, "shares_at_the_fermi_level_percent": {"Ba 5d": 45, "Sr 4d": 22, "Cu 3d": 3, "the rest": 30}, "states_at_the_fermi_level_per_eV_per_atom_of_its_element": {"Ba 5d": 0.58, "Sr 4d": 0.57, "Cu 3d": 0.035}}, "ground_state": {"method": "r²SCAN", "program": "our DFT code", "energy_above_hull_meV_per_atom": 96, "magnetic_order": "none"}, "notes_on_the_results": {"notes": ["Within 1.5 eV of the Fermi level the density of states, per eV and atom and averaged over about 0.1 eV, is highest (2.12) at +0.85 eV. It stays above half of that from +0.33 to +1.08 eV. Within 1.5 eV of the Fermi level it is lowest (0.30) at the lower end of that range."]}, "run_times": {"this_property": ["Our DFT code, r²SCAN single point with density of states, 2 runs (10 atoms, 128 k-points, 896-point k-mesh for the density of states): 32 to 37 s each on 16 vCPUs (AMD EPYC).", "Of these, the runs added for the analysis of the shells (methods run: r²SCAN) used 9.9 vCPU-minutes.", "Of these, the runs added for the analysis of the Fermi level (methods run: r²SCAN) used 8.5 vCPU-minutes.", "A calculation may also rest on runs that weren't added for it."]}}